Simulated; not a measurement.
{"formula": "LiAlO2", "space_group": "P4_12_12", "property": "sound speeds, the Debye temperature, and rough estimates of the thermal conductivity", "method": {"name": "Christoffel's equation for sound, starting from the crystal as relaxed in PBE+D3", "program": "dft", "run_in": "PBE+D3", "by_quantity": ["Debye temperature, longitudinal speed of sound, transverse speed of sound: PBE+D3, from the elastic constants"], "in_general": "The elastic constants, from strained cells in the ground state's own method, give the speeds and the Debye temperature. Cahill's model gives the conductivity of a glass, and Slack's formula a rough one for the crystal, with no scattering calculated and the anharmonicity guessed from Poisson's ratio. In our test on 51 measured crystals, with r²SCAN's elastic constants, Slack's was typically off by a factor of 2.6, either way. The ground state's own program gives the stresses. Our own scripts fit the elastic constants to them, and apply the published formulas."}, "structure": {"cell": {"a": 5.161, "c": 6.248}, "sites": [["Li", "4a", 0.1865, 0.1865, 0], ["Al", "4a", 0.8248, 0.8248, 0], ["O", "8b", 0.1668, 0.7931, 0.9804]], "relaxed_in": "PBE+D3", "starting_structure": "a measured one from the Crystallography Open Database"}, "values": {"longitudinal_sound_speed_of_a_polycrystal_in_km/s": 7.93, "shear_sound_speed_of_a_polycrystal_in_km/s": 4.37, "Debye_mean_of_the_sound_speeds_in_km/s": 4.84, "highest_sound_speed_in_any_direction_in_km/s": 8.37, "lowest_sound_speed_in_any_direction_in_km/s": 3.41, "acoustic_impedance_of_a_polycrystal_in_MRayl": 20.9, "Debye_temperature_from_the_elastic_constants_in_K": 661, "least_lattice_thermal_conductivity_at_300_K_by_Cahill's_model_in_W/(m_K)": 1.45, "lattice_thermal_conductivity_at_300_K_by_Slack's_formula_in_W/(m_K)": 6.2}, "notes_on_the_results": {"notes": ["Sound, from the elastic constants by the DFT code's PBE+D3: in a polycrystal 7.93 km/s lengthwise and 4.37 in shear, from a bulk modulus of 98.4 GPa, a shear modulus of 50.3 GPa and a density of 2.63 g/cm³. Its acoustic impedance is 20.9 MRayl.", "The three waves' speeds in km/s are 7.19, 4.92 and 4.79 along a; 8.25, 4.79 and 4.79 along c. Over all directions they range from 3.41 to 8.37.", "Debye temperature: 661 K, from a mean speed of 4.84 km/s, which is over the single crystal's directions and weights the slowest waves most.", "Cahill's model gives 1.45 W/(m K) at 300 K for the conductivity that its lattice would have as a glass, which is roughly the least that it could have.", "Slack's formula gives 6.2 W/(m K) at 300 K, for 16 atoms in the primitive cell and a Grüneisen parameter of 1.66, which is only guessed from Poisson's ratio, 0.28. No scattering of phonons was calculated."]}, "run_times": {"this_calculation": ["PBE+D3 relaxation in a fixed cell for the elastic constants, 2 runs (16 atoms, 108 k-points, 5 steps): 7 to 12 s each on 16 vCPUs.", "PBE+D3 relaxation in a fixed cell for the elastic constants, 3 runs (16 atoms, 108 k-points): from 7 s (2 steps) to 30 s (4 steps) on 4 vCPUs, summing to 50 s.", "Together these used 8.4 vCPU-minutes."]}}